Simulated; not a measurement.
{"material": "AlN with Gd on 8.33% of the cation sites, as a (0001) film at -2% biaxial strain", "wanted": "its permittivity, stiffness and piezoelectric constants", "series": ["AlN with 4 X on cation sites, in a cell of 48 formula units, as a film at -2% strain: the element X changes", "AlN with 4 Gd on cation sites, in a cell of 48 formula units, as a film: the strain changes", "AlN with n Gd on cation sites, in a cell of 48 formula units, as a film at -2% strain: the number n changes"], "method": "Plane-wave PAW DFT in our DFT code, at 0 K, in a neutral periodic cell of 48 formula units, Al44Gd4N48, with a smooth cutoff centred at 570 eV (510 in HSE06). Structures were searched with the learned potential PET-MAD, and relaxed on the forces of r²SCAN+rVV10. The cations are in one fixed quasi-random arrangement. The film is a bulk cell with no surfaces, whose plane is held at this strain from the same composition's stress-free wurtzite phase (positive is tensile). Its height is free. The 4f shell of Gd is held in the core. Values in r²SCAN, PBEsol and LDA are each relaxed again in that functional, on its own lattice. Gaps are between the last filled and the first empty level on four k-points that include Γ, after a search for lower electronic states, and HSE06's are on the r²SCAN+rVV10 structures. Optical permittivities and Born charges are by perturbation theory, on k-points that our DFT code refines. The ions' harmonic response, the stiffness and the Berry phases are by finite differences on the k-point (¼, ¼, ¼).", "definitions": "Permittivities are relative and at fixed strain, stiffnesses are at fixed field, and piezoelectric constants are the proper ones. All are those of one domain, with no part from moving walls, hopping defects or a change of phase. Axis 3 is c, from a cation to the anion that it bonds along c, and the tensors are averaged about it. d33f = e33/C33 and e31f = e31 − e33·C13/C33 are a clamped film's, kt² = e33²/(e33² + ε₀·ε33·C33), and the sound speed is the longitudinal one at open circuit. Stiffnesses are the slopes of the stress in the strained state, and C13 is that of σ3. The effective polar frequency is that at which one vibration with all the Born charges' strength would give the ions' part of the permittivity. The shifts are means along axis 3, for a field or a strain along it, and linearity is tested only there. Coordinations are Hoppe's effective ones.", "known_errors": ["Mean errors of r²SCAN+rVV10 against measurements at room temperature, with marks that were set beforehand: undoped wurtzites' stiffness, 5% on 15 values (mark 10%); undoped wurtzites' piezoelectric constants, 17% on 6 values (mark 20%); undoped wurtzites' static permittivity, 8% on 5 values (mark 15%); AlScN's stiffness, 5% on 14 values (mark 10%) and 8% on 6 changes with doping (mark 50%); AlScN's piezoelectric constants e, 10% on 11 values (mark 20%) and 22% on 2 changes with doping (mark 50%); AlScN's piezoelectric constants d, 13% on 7 values (mark 30%); d33 in wurtzite alloys other than AlScN, 57% on 4 values (mark 30%), which misses; their gain in d33, 37% on 6 changes with doping (mark 50%); AlN alloys' coupling, 36% on 7 values (mark 30%) and 65% on 2 changes with doping (mark 50%), which misses; AlN alloys' sound speed, 6% on 5 values (mark 7%) and 20% on 3 changes with doping (mark 50%); AlN alloys' static permittivity, 19% on 8 values (mark 20%); wurtzites' optical permittivity, 12% on 11 values (mark 10%) and 37% on 5 changes with doping (mark 50%), which misses.", "For AlN and its alloys alone, the sizes were off by these amounts: static permittivity −35 to +15% (9 values); constants e −13 to +24% (14 values); constants d −22 to +28% (9 values); coupling −4 to +94% (7 values); stiffness −16 to +14% (19 values); optical permittivity −6 to −3% (3 values).", "Most alloys' measured values are films' or resonators', and laboratories differ by up to about half, so that error may not all be the method's. Strained films, GaN's piezoelectric constants and hosts other than AlN, GaN and ZnO weren't checked against measurements.", "Against denser k-meshes, in three alloys, the semilocal permittivities, stiffnesses and e33 moved by 0.2% at most, and the shears' e by under 2%.", "In 8 polar cells VASP, along our DFT code's patterns of shifts, differed on average by 12.6% in the ions' part of ε33, 1.2% in e33 and 0.3% in C33.", "In 12 nitride alloys, the standard deviation between two or three quasi-random arrangements was 0 to 8% in e33, 1 to 12% in d33f and 0 to 5% in ε33."], "phases": {"wurtzite": {"static_permittivity_33": {"r²SCAN+rVV10": 9.88, "r²SCAN": 9.92, "PBEsol": 10.51, "LDA": 10.26}, "static_permittivity_11": {"r²SCAN+rVV10": 8.33, "r²SCAN": 8.34, "PBEsol": 8.86, "LDA": 8.69}, "optical_permittivity_33": {"r²SCAN+rVV10": 4.7, "r²SCAN": 4.68, "PBEsol": 5.12, "LDA": 5.03}, "optical_permittivity_11": {"r²SCAN+rVV10": 4.5, "r²SCAN": 4.48, "PBEsol": 4.9, "LDA": 4.82}, "e33_C_per_m2": {"r²SCAN+rVV10": 1.23, "r²SCAN": 1.18, "PBEsol": 1.29, "LDA": 1.35}, "e31_C_per_m2": {"r²SCAN+rVV10": -0.72, "r²SCAN": -0.7, "PBEsol": -0.74, "LDA": -0.77}, "e15_C_per_m2": {"r²SCAN+rVV10": -0.51, "r²SCAN": -0.49, "PBEsol": -0.52, "LDA": -0.55}, "d33f_pm_per_V": {"r²SCAN+rVV10": 3.23, "r²SCAN": 3.13, "PBEsol": 3.66, "LDA": 3.66}, "e31f_C_per_m2": {"r²SCAN+rVV10": -1.11, "r²SCAN": -1.07, "PBEsol": -1.18, "LDA": -1.23}, "thickness_coupling_kt2_percent": {"r²SCAN+rVV10": 4.3, "r²SCAN": 4.0, "PBEsol": 4.8, "LDA": 5.2}, "C33_GPa": {"r²SCAN+rVV10": 380, "r²SCAN": 378, "PBEsol": 352, "LDA": 369}, "C11_GPa": {"r²SCAN+rVV10": 382, "r²SCAN": 382, "PBEsol": 356, "LDA": 371}, "C12_GPa": {"r²SCAN+rVV10": 164, "r²SCAN": 161, "PBEsol": 158, "LDA": 166}, "C13_GPa": {"r²SCAN+rVV10": 121, "r²SCAN": 118, "PBEsol": 119, "LDA": 126}, "C44_GPa": {"r²SCAN+rVV10": 96, "r²SCAN": 97, "PBEsol": 87, "LDA": 90}, "sound_speed_along_c_km_per_s": {"r²SCAN+rVV10": 9.91, "r²SCAN": 9.89, "PBEsol": 9.6, "LDA": 9.73}, "gap_eV": {"r²SCAN+rVV10": 4.2, "r²SCAN": 4.22, "PBEsol": 3.51, "LDA": 3.72, "HSE06": 4.96}, "lattice_constants_A": {"r²SCAN+rVV10": [3.105, 5.103], "r²SCAN": [3.109, 5.109], "PBEsol": [3.113, 5.112], "LDA": [3.088, 5.071]}, "what_explains_them_in_r²SCAN+rVV10": {"c_over_a": 1.643, "mean_u": 0.3776, "least_and_most_buckling_of_a_column_A": [0.45, 0.7], "volume_per_cation_site_A3": 21.31, "density_g_per_cm3": 4.041, "by_element": {"Al": {"coordination": 4.0, "bond_A": 1.882, "bader_charge_e": 2.5, "born_charge_11_33_e": [2.56, 2.69], "shift_against_N_pm_per_MV_per_cm": 0.21, "shift_against_N_pm_per_percent_of_strain": 0.7}, "Gd": {"coordination": 4.0, "bond_A": 2.196, "bader_charge_e": 1.85, "born_charge_11_33_e": [3.22, 3.3], "shift_against_N_pm_per_MV_per_cm": 0.3, "shift_against_N_pm_per_percent_of_strain": 2.63}, "N": {"coordination": 3.8, "bond_A": 1.889, "bader_charge_e": -2.44, "born_charge_11_33_e": [-2.61, -2.74]}}, "mean_stress_in_the_plane_GPa": -8.9, "effective_polar_frequency_11_33_per_cm": [658, 594], "ions'_part_of_the_permittivity_33": {"linear": 5.18, "between fields of ±1 MV/cm": 5.18}, "with_the_ions_clamped": {"e33_C_per_m2": -0.59, "C33_GPa": 473}, "ions'_part_of_e33_C_per_m2": {"linear": 1.81, "between strains of ±0.5%": 1.82}}}}, "changes": {"from": "AlN with Gd on 8.33% of the cation sites, as a (0001) film at 0% biaxial strain", "the wurtzite phase's static permittivity along c": {"r²SCAN+rVV10": -0.42, "r²SCAN": -0.41, "PBEsol": -0.49, "LDA": -0.47, "methods_agree_on_the_sign": "yes"}, "the wurtzite phase's e33, in C/m²": {"r²SCAN+rVV10": -0.38, "r²SCAN": -0.38, "PBEsol": -0.42, "LDA": -0.42, "methods_agree_on_the_sign": "yes"}, "the wurtzite phase's d33 with its plane clamped, in pm/V": {"r²SCAN+rVV10": -1.59, "r²SCAN": -1.56, "PBEsol": -1.9, "LDA": -1.86, "methods_agree_on_the_sign": "yes"}, "the wurtzite phase's thickness coupling kt², in %": {"r²SCAN+rVV10": -3.6, "r²SCAN": -3.4, "PBEsol": -4.1, "LDA": -4.1, "methods_agree_on_the_sign": "yes"}, "the wurtzite phase's C33, in GPa": {"r²SCAN+rVV10": 46, "r²SCAN": 44, "PBEsol": 45, "LDA": 48, "methods_agree_on_the_sign": "yes"}}, "r²SCAN+rVV10_structure_of_the_wurtzite_phase": {"cell_A": [[9.316, 0.0, 0.0], [0.0, 10.757, 0.0], [0.0, 0.0, 10.206]], "fractional_positions": {"Al": "0.9982 0.0028 0.0000; 0.1644 0.2509 0.9987; 0.0018 0.1676 0.2496; 0.1577 0.4156 0.2456; 0.9935 0.9989 0.4991; 0.1584 0.2522 0.4981; 0.9993 0.1668 0.7485; 0.1607 0.4177 0.7560; 0.9974 0.5011 0.9996; 0.1634 0.7499 0.0013; 0.0031 0.6679 0.2488; 0.1599 0.9167 0.2437; 0.9922 0.4981 0.5007; 0.1582 0.7545 0.4984; 0.0018 0.6649 0.7498; 0.1602 0.9150 0.7584; 0.3318 0.0006 0.0001; 0.5007 0.2460 0.0091; 0.3289 0.1729 0.2451; 0.5075 0.4081 0.2444; 0.5081 0.2447 0.4902; 0.3296 0.1598 0.7551; 0.3294 0.5033 0.0117; 0.4961 0.7525 0.9936; 0.3278 0.6793 0.2469; 0.5008 0.9214 0.2411; 0.5061 0.7544 0.5093; 0.3262 0.6725 0.7552; 0.5014 0.9164 0.7584; 0.6691 0.0013 0.9984; 0.8335 0.2495 0.9987; 0.6713 0.1630 0.2490; 0.8375 0.4105 0.2509; 0.6761 0.9953 0.4973; 0.8334 0.2479 0.4982; 0.6680 0.1569 0.7453; 0.8396 0.4147 0.7511; 0.6707 0.4981 0.0042; 0.8384 0.7536 0.9945; 0.8401 0.9216 0.2479; 0.6792 0.4966 0.5061; 0.8373 0.7503 0.5092; 0.6719 0.6695 0.7494; 0.8363 0.9173 0.7504", "Gd": "0.3360 0.0006 0.4973; 0.5004 0.4063 0.7575; 0.3316 0.5020 0.4842; 0.6653 0.6727 0.2542", "N": "0.0006 0.0064 0.1848; 0.1636 0.2522 0.1830; 0.9979 0.1628 0.4385; 0.1357 0.4071 0.4264; 0.0004 0.0015 0.6878; 0.1676 0.2506 0.6892; 0.9996 0.1676 0.9353; 0.1652 0.4178 0.9441; 0.9961 0.5026 0.1855; 0.1627 0.7508 0.1853; 0.9973 0.6629 0.4389; 0.1406 0.9106 0.4264; 0.0001 0.4988 0.6885; 0.1625 0.7539 0.6875; 0.0010 0.6654 0.9354; 0.1628 0.9164 0.9449; 0.3293 0.0045 0.1932; 0.5025 0.2415 0.1914; 0.3296 0.1949 0.4262; 0.5314 0.4062 0.4325; 0.3288 0.9930 0.7163; 0.4969 0.2165 0.6723; 0.3333 0.1696 0.9419; 0.4965 0.4165 0.9732; 0.3326 0.5032 0.2058; 0.4770 0.7641 0.1722; 0.3347 0.7008 0.4312; 0.5293 0.9057 0.4236; 0.3128 0.5111 0.7007; 0.4979 0.7509 0.6970; 0.3295 0.6673 0.9412; 0.5020 0.9202 0.9420; 0.6712 0.9997 0.1839; 0.8362 0.2466 0.1869; 0.6731 0.1590 0.4351; 0.8348 0.4126 0.4377; 0.6687 0.9920 0.6864; 0.8312 0.2483 0.6871; 0.6653 0.1682 0.9349; 0.8340 0.4149 0.9370; 0.6738 0.4812 0.1842; 0.8569 0.7636 0.1770; 0.6694 0.6644 0.4716; 0.8358 0.9116 0.4368; 0.6880 0.5069 0.6890; 0.8394 0.7529 0.6947; 0.6675 0.6667 0.9426; 0.8341 0.9200 0.9354"}}, "run_times": ["one phase's search with PET-MAD, and its r²SCAN+rVV10 relaxations in our DFT code (96 atoms): 149 s on 4 vCPUs (AMD EPYC).", "one phase's search with PET-MAD, and its r²SCAN+rVV10 relaxations in our DFT code (96 atoms): 120 s on 8 vCPUs (AMD EPYC).", "one phase's r²SCAN+rVV10 relaxations in our DFT code as a clamped film, with starts and steps from PET-MAD (96 atoms): 78 s on 8 vCPUs (AMD EPYC).", "r²SCAN+rVV10 relaxations and responses to fields and strains, for 1 phase, in our DFT code (96 atoms): 577 s on 16 vCPUs (AMD EPYC).", "the phases relaxed again in r²SCAN, in our DFT code, with steps from PET-MAD (96 atoms): 79 s on 8 vCPUs (AMD EPYC).", "r²SCAN relaxations and responses to fields and strains, for 1 phase, in our DFT code (96 atoms): 326 s on 16 vCPUs (AMD EPYC).", "the phases relaxed again in PBEsol, in our DFT code, with steps from PET-MAD (96 atoms): 66 s on 8 vCPUs (AMD EPYC).", "PBEsol relaxations and responses to fields and strains, for 1 phase, in our DFT code (96 atoms): 205 s on 16 vCPUs (AMD EPYC).", "the phases relaxed again in LDA, in our DFT code, with steps from PET-MAD (96 atoms): 57 s on 8 vCPUs (AMD EPYC).", "LDA relaxations and responses to fields and strains, for 1 phase, in our DFT code (96 atoms): 271 s on 16 vCPUs (AMD EPYC).", "HSE06 single points in our DFT code, with a search for lower electronic states (96 atoms): 9 s on one H200."]}